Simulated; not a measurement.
{"material": "Zr₅Pb₃ on 6H-SiC(000-1)", "family": "contacts to silicon carbide", "design": {"semiconductor": "6H-SiC", "face": "(000-1)", "contact": "Zr5Pb3"}, "name": "Zr₅Pb₃ on 6H-SiC(000-1)", "semiconductor": "6H-SiC", "semiconductor_face": "(000-1)", "contact": "Zr5Pb3", "contact_structure": "relaxed from COD 1522609", "contact_space_group": "P6_3/mcm", "spin": "none, so any magnetic order is left out", "terminating_element": null, "segregated_element": null, "method": "Periodic cells of alternating semiconductor and contact, each with two interfaces and its own orientation of the contact, which takes the strain. The learned potential PET-MAD chose each cell's endings and arrangement. Our DFT code then relaxed all but the semiconductor's middle in r²SCAN (PAW, 480 eV). A barrier joins r²SCAN's Fermi level to the bulk's HSE06 band edges through the electrostatic potential in that middle, with spin–orbit coupling in the valence edge. It is the named face's, and the interface energy is the mean of that face's and the opposite one's. The interface energy is against the bulk semiconductor and the strained contact, whose strain energy is the learned potential's, at the chemical potentials given, which are in the middle of any range that is left free, and against the pure element for any added atoms. That with no reservoir has each cell at the potentials that favour it least, of those that the two crystals allow. A relaxation has settled once its forces are under 0.12 eV/Å and the next step promises under 0.03 eV, or once they are under 0.35 eV/Å and two steps have gained under 0.03 eV.", "check_against_measurements": {"summary": "This method failed its comparison with measurements on such contacts. Against 8 published barriers of cleanly laid or reacted contacts on bare 6H-SiC, it was 0.39 eV off (root mean square), and 0.18 eV too high on average. Seven more, on oxygen-covered 3C-SiC, were 0.71 eV too low. Over all 15, the difference between two contacts was 0.51 eV off, which is worse than the 0.41 eV of predicting none, and had the right sign in only 12 of 23 pairs that differ by 0.2 eV or more. Most compounds, and interface energies, are unchecked. The calculated gaps are 0.11 to 0.14 eV under the measured ones in Hara's thesis (Kyoto University). So these values are this method's, and aren't known to be a real contact's.", "properties": {}}, "notes": ["on this polar face the barrier is rough, as the potential's slope in the semiconductor's middle is followed in a straight line to the face", "every interface is clean and at 0 K; the search lets the outer 3 to 4 Å of each crystal mix, which for a reactive metal can take up most or all of the contact, as that may be only 11 Å thick", "the search is short and can miss the lowest arrangement, and the barriers have no image lowering or band bending", "the k-mesh is shifted to leave out the zone's centre, so states at a band's very edge aren't sampled; a negative barrier means that the Fermi level lies in the band, and its size is rough", "VASP supplied the band edges' small steps from the k-mesh to the true extrema, and the spin–orbit shift", "the search could add or remove outer atoms, so the element that meets the contact needn't be the one that usually ends this face"], "caution": "Some of these results are doubtful; see the notes after them.", "electron_barrier_eV": 1.42, "hole_barrier_eV": 1.49, "hse06_band_gap_eV": 2.91, "interface_energy_J_per_m2": 1.13, "interface_energy_with_no_reservoir_J_per_m2": 1.19, "values_are": "means over the cells", "cells_without_a_result": 0, "barrier_standard_error_eV": 0.27, "barrier_standard_error_is": "from the 0.27 eV by which such a contact's cells usually scatter", "chemical_potentials_against_the_elements_eV": {"Si": -0.36, "C": -0.36, "Zr": -0.31, "Pb": -0.51}, "cells": [{"contact_face": "(0001)", "contact_strains_percent": [-5.6, -5.6], "area_angstrom2": 57.4, "formula": "C64Pb16Si63Zr27", "electron_barrier_eV": 1.42, "hole_barrier_eV": 1.49, "interface_energy_J_per_m2": 1.13, "rough_electron_barrier_at_the_opposite_face_eV": 0.6, "k_mesh": [4, 4, 1], "largest_force_eV_per_angstrom": 0.094, "relaxation_settled": true, "thickest_mixed_layer_angstrom": 1.6, "contact_atoms": 43, "contact_atoms_over_3.6_angstrom_from_the_semiconductors": 27, "structure_from_the_learned_potential": {"lattice_angstrom": [[6.153, 5.329, 0.0], [-7.692, 2.664, 0.0], [3.997, 1.028, 40.883]], "species": ["Pb", "Pb", "Pb", "Pb", "Zr", "Zr", "Zr", "Zr", "Zr", "Zr", "Si", "Si", "Si", "Si", "Si", "Si", "Si", "C", "C", "C", "C", "C", "C", "C", "Si", "Si", "Si", "Si", "Si", "Si", "Si", "C", "C", "C", "C", "C", "C", "C", "Si", "Si", "Si", "Si", "Si", "Si", "Si", "C", "C", "C", "C", "C", "C", "C", "Si", "Si", "Si", "Si", "Si", "Si", "Si", "C", "C", "C", "C", "C", "C", "C", "Si", "Si", "Si", "Si", "Si", "Si", "Si", "C", "C", "C", "C", "C", "C", "C", "Si", "Si", "Si", "Si", "Si", "Si", "Si", "C", "C", "C", "C", "C", "C", "C", "Si", "Si", "Si", "Si", "Si", "Si", "Si", "C", "C", "C", "C", "C", "C", "C", "Si", "Si", "Si", "Si", "Si", "Si", "Si", "C", "C", "C", "C", "C", "C", "C", "Si", "Si", "Si", "Si", "Si", "Si", "Si", "C", "C", "C", "C", "C", "C", "C", "Zr", "Zr", "Zr", "Zr", "Pb", "Pb", "C", "Pb", "Zr", "Zr", "Zr", "Zr", "Pb", "Zr", "Zr", "Zr", "Pb", "Pb", "Zr", "Pb", "Pb", "Pb", "Zr", "Zr", "Zr", "Zr", "Pb", "Zr", "Pb", "Pb", "Zr", "Zr", "Zr", "Zr"], "cartesian_positions_angstrom": [[0.661, 1.824, -15.111], [2.18, 4.704, -15.25], [-2.626, 5.38, -14.806], [-1.589, 0.872, -13.177], [-0.031, 3.566, -12.622], [1.558, 6.265, -12.564], [-1.53, 6.312, -12.359], [3.114, 3.569, -12.479], [-6.176, 3.526, -12.436], [-3.08, 3.504, -12.485], [1.518, 4.444, -10.388], [-0.032, 1.776, -10.379], [4.608, 4.481, -10.327], [-1.528, 4.429, -10.36], [-3.059, 1.748, -10.363], [0.032, 7.113, -10.32], [-4.6, 4.442, -10.357], [3.063, 3.56, -9.788], [-3.07, 3.541, -9.781], [-6.152, 3.574, -9.772], [1.551, 6.204, -9.756], [-1.531, 6.219, -9.764], [0.001, 3.547, -9.766], [-1.537, 0.905, -9.703], [-3.073, 3.549, -7.874], [3.079, 3.555, -7.876], [-6.153, 3.564, -7.866], [1.55, 6.211, -7.857], [-1.531, 6.225, -7.868], [-0.001, 3.554, -7.864], [-1.538, 0.891, -7.834], [-4.614, 2.662, -7.265], [0.004, 5.331, -7.257], [-3.068, 5.332, -7.267], [1.54, 2.673, -7.257], [-1.536, 2.673, -7.249], [-1.528, 7.998, -7.247], [3.077, 5.319, -7.237], [-4.609, 2.67, -5.356], [-3.082, 5.329, -5.356], [-1.531, 2.67, -5.353], [0.004, 5.331, -5.351], [0.009, -0.005, -5.343], [1.537, 2.663, -5.35], [3.078, 5.329, -5.338], [-6.146, 3.552, -4.723], [3.073, 3.55, -4.723], [-3.069, 3.554, -4.728], [-1.539, 6.208, -4.728], [-1.531, 0.892, -4.725], [0.002, 3.559, -4.722], [1.538, 6.224, -4.725], [-6.153, 3.553, -2.831], [3.077, 3.553, -2.831], [-3.077, 3.553, -2.831], [-1.538, 6.217, -2.831], [-1.538, 0.888, -2.831], [0.0, 3.553, -2.831], [1.538, 6.217, -2.831], [0.0, 1.776, -2.204], [1.538, 4.441, -2.204], [-4.615, 4.441, -2.204], [4.615, 4.441, -2.204], [-3.077, 1.776, -2.204], [-1.538, 4.441, -2.204], [0.0, 7.105, -2.204], [0.0, 1.776, -0.317], [1.538, 4.441, -0.317], [-4.615, 4.441, -0.317], [4.615, 4.441, -0.317], [-3.077, 1.776, -0.317], [-1.538, 4.441, -0.317], [0.0, 7.105, -0.317], [-4.615, 2.664, 0.307], [-3.077, 5.329, 0.307], [-1.538, 2.664, 0.307], [0.0, 5.329, 0.307], [0.0, 0.0, 0.307], [1.538, 2.664, 0.307], [3.077, 5.329, 0.307], [-4.615, 2.664, 2.2], [-3.077, 5.329, 2.2], [-1.538, 2.664, 2.2], [0.0, 5.329, 2.2], [0.0, 0.0, 2.2], [1.538, 2.664, 2.2], [3.077, 5.329, 2.2], [0.0, 1.776, 2.831], [1.538, 4.441, 2.831], [-4.615, 4.441, 2.831], [4.615, 4.441, 2.831], [-3.077, 1.776, 2.831], [-1.538, 4.441, 2.831], [0.0, 7.105, 2.831], [0.002, 1.774, 4.724], [1.544, 4.44, 4.717], [-4.618, 4.434, 4.721], [4.612, 4.439, 4.715], [-3.079, 1.781, 4.715], [-1.538, 4.444, 4.716], [-0.005, 7.107, 4.714], [-6.152, 3.55, 5.363], [3.079, 3.545, 5.353], [-3.073, 3.556, 5.35], [-1.542, 6.217, 5.347], [-1.544, 0.887, 5.342], [0.003, 3.557, 5.344], [1.534, 6.221, 5.336], [-1.551, 6.213, 7.223], [1.532, 6.222, 7.212], [-1.542, 0.893, 7.223], [0.009, 3.537, 7.232], [3.062, 3.55, 7.242], [-3.067, 3.551, 7.242], [-6.143, 3.545, 7.258], [-1.548, 7.979, 7.836], [3.06, 5.34, 7.826], [-0.01, 5.325, 7.837], [-1.522, 2.662, 7.859], [-3.084, 5.34, 7.865], [-4.594, 2.647, 7.865], [1.536, 2.66, 7.892], [0.024, 0.036, 9.716], [3.029, 5.366, 9.705], [-0.024, 5.322, 9.713], [-3.129, 5.317, 9.765], [-1.518, 2.601, 9.762], [-4.543, 2.68, 9.784], [1.545, 2.601, 9.818], [-1.55, 0.843, 10.344], [-6.118, 3.494, 10.347], [3.055, 3.603, 10.387], [-3.013, 3.556, 10.371], [1.49, 6.207, 10.425], [-1.566, 6.209, 10.46], [0.008, 3.555, 10.436], [4.556, 4.662, 11.981], [-0.025, 7.167, 12.058], [1.505, 4.462, 12.099], [-1.541, 4.321, 12.058], [-4.503, 4.331, 13.124], [0.015, 0.92, 14.02], [-0.076, 5.414, 13.536], [3.165, 4.824, 14.772], [-1.987, 5.822, 14.773], [0.796, 6.813, 15.23], [-2.506, 2.628, 14.847], [0.289, 3.706, 14.971], [-4.583, 4.426, 16.4], [0.097, 1.365, 17.067], [-1.541, 4.033, 17.489], [1.643, 4.043, 18.1], [-0.49, 6.76, 17.937], [-2.933, 1.175, 17.436], [-1.373, -0.175, 19.942], [-0.248, 2.542, 19.873], [-3.721, 5.001, 19.55], [-4.123, 0.846, 20.346], [-0.767, 5.36, 20.47], [-5.953, 3.108, 20.437], [2.106, 3.522, 21.61], [-2.698, 3.054, 21.563], [-2.707, 0.447, 23.186], [0.112, 1.241, 22.739], [-0.485, 4.055, 23.274], [-4.595, 4.128, 23.507], [-2.392, 6.269, 22.803], [-5.482, 1.381, 23.185], [-2.213, 2.656, 25.336], [1.784, 3.665, 25.056]]}, "structure_relaxed_in_r2scan": {"lattice_angstrom": [[6.153, 5.329, 0.0], [-7.692, 2.664, 0.0], [4.168, 1.092, 40.858]], "species": ["Pb", "Pb", "Pb", "Pb", "Zr", "Zr", "Zr", "Zr", "Zr", "Zr", "Si", "Si", "Si", "Si", "Si", "Si", "Si", "C", "C", "C", "C", "C", "C", "C", "Si", "Si", "Si", "Si", "Si", "Si", "Si", "C", "C", "C", "C", "C", "C", "C", "Si", "Si", "Si", "Si", "Si", "Si", "Si", "C", "C", "C", "C", "C", "C", "C", "Si", "Si", "Si", "Si", "Si", "Si", "Si", "C", "C", "C", "C", "C", "C", "C", "Si", "Si", "Si", "Si", "Si", "Si", "Si", "C", "C", "C", "C", "C", "C", "C", "Si", "Si", "Si", "Si", "Si", "Si", "Si", "C", "C", "C", "C", "C", "C", "C", "Si", "Si", "Si", "Si", "Si", "Si", "Si", "C", "C", "C", "C", "C", "C", "C", "Si", "Si", "Si", "Si", "Si", "Si", "Si", "C", "C", "C", "C", "C", "C", "C", "Si", "Si", "Si", "Si", "Si", "Si", "Si", "C", "C", "C", "C", "C", "C", "C", "Zr", "Zr", "Zr", "Zr", "Pb", "Pb", "C", "Pb", "Zr", "Zr", "Zr", "Zr", "Pb", "Zr", "Zr", "Zr", "Pb", "Pb", "Zr", "Pb", "Pb", "Pb", "Zr", "Zr", "Zr", "Zr", "Pb", "Zr", "Pb", "Pb", "Zr", "Zr", "Zr", "Zr"], "cartesian_positions_angstrom": [[0.87, 2.001, -15.066], [2.158, 4.778, -15.29], [-2.573, 5.214, -14.779], [-1.528, 0.82, -13.32], [-0.034, 3.562, -12.554], [1.589, 6.261, -12.606], [-1.557, 6.344, -12.338], [3.115, 3.574, -12.487], [-6.177, 3.518, -12.42], [-3.077, 3.488, -12.43], [1.517, 4.444, -10.407], [-0.051, 1.77, -10.403], [4.596, 4.481, -10.335], [-1.533, 4.437, -10.372], [-3.057, 1.729, -10.382], [0.053, 7.102, -10.344], [-4.607, 4.45, -10.363], [3.066, 3.562, -9.763], [-3.073, 3.535, -9.777], [-6.161, 3.567, -9.775], [1.556, 6.198, -9.729], [-1.529, 6.228, -9.768], [-0.006, 3.547, -9.767], [-1.541, 0.894, -9.699], [-3.076, 3.546, -7.88], [3.071, 3.555, -7.869], [-6.16, 3.556, -7.878], [1.548, 6.208, -7.852], [-1.536, 6.222, -7.875], [-0.004, 3.55, -7.873], [-1.539, 0.889, -7.839], [-4.617, 2.664, -7.26], [-0.001, 5.327, -7.255], [-3.076, 5.327, -7.265], [1.534, 2.665, -7.256], [-1.54, 2.669, -7.244], [-1.534, 7.992, -7.242], [3.077, 5.321, -7.23], [-4.615, 2.667, -5.356], [-3.079, 5.327, -5.357], [-1.538, 2.667, -5.349], [-0.002, 5.328, -5.352], [0.003, -0.002, -5.348], [1.536, 2.662, -5.353], [3.075, 5.326, -5.34], [-6.152, 3.552, -4.723], [3.075, 3.548, -4.723], [-3.076, 3.553, -4.724], [-1.54, 6.214, -4.725], [-1.537, 0.889, -4.722], [0.001, 3.553, -4.722], [1.536, 6.22, -4.724], [-6.153, 3.553, -2.831], [3.077, 3.553, -2.831], [-3.077, 3.553, -2.831], [-1.538, 6.217, -2.831], [-1.538, 0.888, -2.831], [0.0, 3.553, -2.831], [1.538, 6.217, -2.831], [0.0, 1.776, -2.204], [1.538, 4.441, -2.204], [-4.615, 4.441, -2.204], [4.615, 4.441, -2.204], [-3.077, 1.776, -2.204], [-1.538, 4.441, -2.204], [0.0, 7.105, -2.204], [0.0, 1.776, -0.317], [1.538, 4.441, -0.317], [-4.615, 4.441, -0.317], [4.615, 4.441, -0.317], [-3.077, 1.776, -0.317], [-1.538, 4.441, -0.317], [0.0, 7.105, -0.317], [-4.615, 2.664, 0.307], [-3.077, 5.329, 0.307], [-1.538, 2.664, 0.307], [0.0, 5.329, 0.307], [0.0, 0.0, 0.307], [1.538, 2.664, 0.307], [3.077, 5.329, 0.307], [-4.615, 2.664, 2.2], [-3.077, 5.329, 2.2], [-1.538, 2.664, 2.2], [0.0, 5.329, 2.2], [0.0, 0.0, 2.2], [1.538, 2.664, 2.2], [3.077, 5.329, 2.2], [0.0, 1.776, 2.831], [1.538, 4.441, 2.831], [-4.615, 4.441, 2.831], [4.615, 4.441, 2.831], [-3.077, 1.776, 2.831], [-1.538, 4.441, 2.831], [0.0, 7.105, 2.831], [0.003, 1.775, 4.724], [1.538, 4.441, 4.722], [-4.615, 4.439, 4.725], [4.611, 4.44, 4.721], [-3.078, 1.78, 4.721], [-1.537, 4.438, 4.722], [-0.003, 7.108, 4.72], [-6.152, 3.552, 5.358], [3.073, 3.55, 5.35], [-3.074, 3.554, 5.353], [-1.542, 6.215, 5.339], [-1.54, 0.888, 5.341], [0.003, 3.552, 5.35], [1.532, 6.221, 5.338], [-1.552, 6.215, 7.224], [1.531, 6.232, 7.222], [-1.541, 0.893, 7.23], [0.006, 3.542, 7.245], [3.064, 3.553, 7.245], [-3.067, 3.551, 7.252], [-6.141, 3.55, 7.26], [-1.544, 7.977, 7.838], [3.058, 5.34, 7.824], [-0.011, 5.333, 7.842], [-1.526, 2.662, 7.868], [-3.081, 5.34, 7.864], [-4.596, 2.656, 7.874], [1.536, 2.664, 7.89], [0.012, 0.054, 9.721], [3.035, 5.372, 9.702], [-0.027, 5.325, 9.72], [-3.127, 5.311, 9.766], [-1.534, 2.625, 9.78], [-4.562, 2.694, 9.797], [1.546, 2.619, 9.819], [-1.554, 0.858, 10.342], [-6.131, 3.518, 10.354], [3.064, 3.602, 10.377], [-3.031, 3.568, 10.393], [1.492, 6.21, 10.43], [-1.563, 6.204, 10.46], [0.004, 3.564, 10.426], [4.511, 4.666, 11.972], [-0.072, 7.149, 12.04], [1.495, 4.5, 12.078], [-1.479, 4.328, 12.097], [-4.543, 4.374, 13.182], [-0.026, 0.997, 13.926], [0.003, 5.494, 13.562], [3.198, 4.915, 14.756], [-1.937, 5.854, 14.78], [0.855, 6.929, 15.194], [-2.475, 2.706, 14.882], [0.31, 3.744, 14.963], [-4.515, 4.511, 16.43], [0.21, 1.386, 16.978], [-1.503, 4.069, 17.502], [1.69, 4.135, 18.065], [-0.454, 6.793, 17.89], [-2.784, 1.157, 17.411], [-1.408, -0.092, 19.92], [-0.16, 2.565, 19.804], [-3.673, 5.072, 19.643], [-4.127, 0.864, 20.365], [-0.752, 5.39, 20.498], [-5.886, 3.124, 20.48], [2.072, 3.55, 21.648], [-2.621, 3.037, 21.544], [-2.63, 0.435, 23.197], [0.121, 1.196, 22.653], [-0.446, 4.038, 23.311], [-4.612, 4.071, 23.473], [-2.486, 6.126, 22.788], [-5.42, 1.326, 23.27], [-2.244, 2.79, 25.354], [1.839, 3.588, 25.088]]}}], "notes_on_the_results": {"notes": ["in its cell the two crystals have mixed, so the interface isn't abrupt: the barrier there is that of the mixed layer found, and not of the contact's own crystal and face, and the interface energy includes the heat of that reaction, as far as this thin cell and short search let it go", "the search could add or remove atoms at the chemical potentials given, as if from a reservoir, and the interface energy includes what that gained; had the two crystals been their only source, with pure elements left over, the same cells would give 1.19 J/m², or less if those elements reacted in turn"]}, "run_times": ["structure search with the learned potential PET-MAD (170 atoms): 503 s on 16 vCPUs (Intel Xeon).", "r²SCAN relaxation in our DFT code (170 atoms): 227 s on 16 vCPUs (Intel Xeon).", "r²SCAN single point in our DFT code (170 atoms): 755 s on 16 vCPUs (Intel Xeon)."]}